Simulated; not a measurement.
{"formula": "Sr3CaIr2O9", "space_group": "P2_1/c", "property": "surface energy and work function", "of": {"face": "(0 0 1)", "terminations": ["half a plane of Sr2Ca2, with O at 0.24 Å, O at 0.56 Å, O at 0.78 Å, O at 1.02 Å, O at 1.26 Å, O at 1.56 Å, Sr2Ir2 at 1.67 Å, O at 2.00 Å, O at 2.14 Å and O at 2.39 Å beneath it as cut", "half a plane of Sr2Ca2, with O at 0.24 Å, O at 0.56 Å, O at 0.78 Å, O at 1.02 Å, O at 1.26 Å, O at 1.56 Å, Sr2Ir2 at 1.67 Å, O at 2.01 Å, O at 2.14 Å, O at 2.38 Å, O at 2.59 Å, O at 2.84 Å, O at 2.97 Å, Sr2Ir2 at 3.31 Å, O at 3.42 Å, O at 3.72 Å, O at 3.96 Å, O at 4.19 Å, O at 4.42 Å, O at 4.74 Å and Sr2Ca2 at 4.96 Å beneath it as cut"]}, "method": {"name": "r²SCAN on a slab", "program": "dft", "known_error": "In our r²SCAN tests on four faces of Fe and Ni, work functions were 0.25 to 1.0 eV too low, and Fe's mean surface energy matched measurement; other magnets' are untested."}, "notes": ["The slab was started in the crystal's magnetic order, and no other was tried at the face.", "The surface stress is rough: in our test on one face of a metal, it went from 0.8 to 1.9 N/m with the mesh and the thickness.", "The moments are sizes, for each element's outermost atoms, however deep those lie. Each is within a sphere whose radius is about 0.4 of its atom's shortest bond, so a change in that bond at the face changes the value by that alone.", "The cut leaves half of one plane on each side, and a face that ends in a whole plane can have very different values.", "The cut breaks 17.5 Sr–O (2.53 to 3.14 Å), 7.5 Ca–O (2.23 to 2.24 Å) and 2.5 Ir–O (2.03 Å) bonds per nm², for the two new faces together.", "The slab's two sides differ, so its energy and stress are their means, and any pair of numbers is in the order of the terminations.", "The slab is bare and stoichiometric. A learned potential (PET-OMat) chose its cut and starting positions, from which r²SCAN relaxed it, with its middle held. A reconstruction may have been missed, and no other thickness was tried.", "The values leave out spin–orbit coupling.", "The remaining notes are on the crystal's structure and ground state.", "Without a U, r²SCAN can turn an insulating oxide or halide with moments into a metal.", "The magnetic orders were compared without spin–orbit coupling, which is strong on Ir, and can change which is lowest.", "r²SCAN can give a metal moments that are too large, or that the real one lacks, and can choose the wrong order."], "caution": "The crystal's structure or ground state is in some doubt; see the notes after the results.", "structure": {"cell": {"a": 13.998, "b": 5.72, "c": 9.877, "beta": 89.95}, "sites": [["Sr", "4e", 0.0789, 0.034, 0.6686], ["Sr", "4e", 0.2521, 0.5342, 0.496], ["Sr", "4e", 0.4168, 0.0318, 0.3339], ["Ca", "2a", 0, 0, 0], ["Ca", "2b", 0.5, 0, 0], ["Ir", "4e", 0.1717, 0.5013, 0.8315], ["Ir", "4e", 0.3276, 0.0024, 0.665], ["O", "4e", 0.0712, 0.1971, 0.3986], ["O", "4e", 0.0947, 0.7308, 0.3744], ["O", "4e", 0.1147, 0.0125, 0.1559], ["O", "4e", 0.2255, 0.512, 0.0221], ["O", "4e", 0.2497, 0.2158, 0.7852], ["O", "4e", 0.2749, 0.7148, 0.7605], ["O", "4e", 0.3832, 0.2321, 0.0774], ["O", "4e", 0.4056, 0.6983, 0.0548], ["O", "4e", 0.4272, 0.0117, 0.799]], "relaxed_in": "r²SCAN", "starting_structure": "a measured one from the Crystallography Open Database", "slab": {"atoms": 120, "thickness_A": 19.8, "surface_cell": {"a": 5.72, "b": 14.0, "gamma": 90.0}}}, "values": {"mean_surface_energy_J_per_m2": 1.35, "work_function_eV": [2.66, 2.41], "mean_tensile_surface_stress_averaged_over_directions_N_per_m": 0.7, "outer_atoms_move_out_from_slab_middle_A": [{"Sr": -0.35, "Ca": -0.1}, {"Ca": -0.14, "Sr": -0.34}], "moment_within_spheres_of_topmost_atoms_μB": [{"Ir": 0.8}, {"Ir": {"least": 0.6, "greatest": 0.98}}], "their_moment_within_spheres_in_the_crystal_μB": [{"Ir": 0.82}, {"Ir": 0.82}]}, "ground_state": {"method": "r²SCAN", "program": "dft", "energy_above_hull_meV_per_atom": 6, "magnetic_order": "ferromagnetic", "kind_of_order_is_decided_in_this_method": false}, "notes_on_the_results": {"notes": ["Another cut of this face gives 1.46 J/m², as the mean of its two sides.", "The remaining notes are on the crystal's structure and ground state.", "The magnetic order is undecided, since the lowest states are too close to rank with confidence.", "By the formula's charges, its Ir has four 5d electrons, and in an octahedron spin–orbit coupling usually leaves such an ion with no moment (J = 0). So the real crystal may well have no moments on Ir, and no order of them. In our tests K₂OsBr₆ and Ba₂YIrO₆ kept their moments even with the coupling, though both are really non-magnetic (Warzanowski et al., doi:10.1103/PhysRevB.108.125120, 2023; and Hammerath et al., arXiv:1707.06027, 2017)."]}, "run_times": {"this_property": ["The learned potential PET-OMat, first guess at the structure, which DFT may not use (60 atoms): 13 s on 4 vCPUs (AMD EPYC).", "The learned potential PET-OMat, screening and relaxations of candidate slabs, 5 runs: from 11 s (at most 96 atoms) to 11 min (at most 164 atoms, 7 faces) on 16 vCPUs, summing to 17 min.", "r²SCAN relaxation in a fixed cell, 2 runs (120 atoms, 21 k-points, spin-polarised, cell with vacuum): 12 min (7 steps) and 48 min (14 steps) on 32 vCPUs.", "r²SCAN relaxation in a fixed cell, 5 runs (spin-polarised, cell with vacuum): from 3.0 min (60 atoms, 28 k-points, 6 steps) to 17 min (120 atoms, 21 k-points, 9 steps) on 16 vCPUs, summing to 47 min.", "r²SCAN single point, 2 runs (120 atoms, 40 k-points, spin-polarised, cell with vacuum): 18 to 20 min each on 32 vCPUs (Intel Xeon).", "r²SCAN single point, 8 runs (spin-polarised): from 3.4 min (60 atoms, 300 k-points) to 16 min (120 atoms, 40 k-points, cell with vacuum) on 16 vCPUs, summing to 60 min.", "Together these used 85 vCPU-hours.", "These runs were for 7 cuts of its faces together."]}}